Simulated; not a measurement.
{"formula": "Y3In3Al", "space_group": "C2/m", "property": "electric field gradients and quadrupole couplings", "method": {"name": "r²SCAN", "program": "dft", "known_error": "In our tests on 74 crystals, none a known magnet or with a U, 83 quadrupole couplings lay typically 10% from the measured ones, but small ones can be far off, and in four salts with nearly degenerate d orbitals Fe's Mössbauer splittings were mostly 1.6 to 3 times too large."}, "notes": ["The gradients are for atoms at rest. Vzz is the tensor's principal value of largest size. A coupling is the size of eQVzz/h, for the isotope's tabulated quadrupole moment Q (Stone, IAEA, INDC(NDS)-0833, 2021). A site's number counts its element's sites in the structure's order.", "Spin–orbit coupling is left out, which can move the gradients at and beside In. In our tests it moved some heavy elements' by next to nothing, and Bi's in Bi₂Se₃ by over half.", "The gradients are those of the magnetic state, whose order, uneven filling of the orbitals or slight distortion can give a site a gradient or an asymmetry that the structure's symmetry forbids. Where it makes a site's atoms differ, the largest is given. An NQR line leaves out the hyperfine field of that order, which would split it."], "caution": "Some of these results are doubtful; see the notes after them.", "values": {"sites": {"Y1": {"Vzz_1e21_V_per_m2": -3.06, "asymmetry": 0.85}, "Y2": {"Vzz_1e21_V_per_m2": -1.55, "asymmetry": 0.83}, "Y3": {"Vzz_1e21_V_per_m2": 2.14, "asymmetry": 0.94}, "In1": {"Vzz_1e21_V_per_m2": 9.21, "asymmetry": 0.35, "isotope": "115In", "quadrupole_coupling_size_MHz": 172, "highest_NQR_line_MHz": 28.4}, "In2": {"Vzz_1e21_V_per_m2": 6.52, "asymmetry": 0.91, "isotope": "115In", "quadrupole_coupling_size_MHz": 122, "highest_NQR_line_MHz": 18.9}, "In3": {"Vzz_1e21_V_per_m2": -7.44, "asymmetry": 0.82, "isotope": "115In", "quadrupole_coupling_size_MHz": 139, "highest_NQR_line_MHz": 21.8}, "Al": {"Vzz_1e21_V_per_m2": 1.03, "asymmetry": 0.1, "Vzz_axis": "at 70° to its shortest bond (to In)", "isotope": "27Al", "quadrupole_coupling_size_MHz": 3.64, "highest_NQR_line_MHz": 1.09}}}, "structure": {"cell": {"a": 11.316, "b": 4.54, "c": 15.052, "beta": 108.99}, "sites": [["Y", "4i", 0.0219, 0, 0.3787], ["Y", "4i", 0.1037, 0, 0.9232], ["Y", "4i", 0.2356, 0, 0.2283], ["In", "4i", 0.3607, 0, 0.4583], ["In", "4i", 0.3827, 0, 0.9242], ["In", "4i", 0.483, 0, 0.7704], ["Al", "4i", 0.2671, 0, 0.6188]], "relaxed_in": "r²SCAN", "starting_structure": "a calculated one from the Alexandria database"}, "ground_state": {"method": "r²SCAN", "program": "dft", "energy_above_hull_meV_per_atom": 30, "magnetic_order": "antiferromagnetic", "kind_of_order_is_decided_in_this_method": false}, "notes_on_the_results": {"notes": ["By Löwdin's projections, Al's p orbital along the axis of Vzz holds 0.73 electrons, and the two across it 0.79 each on average. These counts move charge from anions to cations, so they compare only between sites with like neighbours, and to about 0.03 electron. In our tests an imbalance of under 0.2 electron followed the gradient poorly.", "At Y1, Y2, Y3, In1, In2 and In3, a coarser mesh of k-points may change the gradient by up to a quarter, or by 0.04 × 10²¹ V/m² where it is small.", "Where the asymmetry is near 1, Vzz's sign and axis say little.", "The remaining notes are on the crystal's structure and ground state.", "The magnetic order is undecided, since the lowest states are too close to rank with confidence. DFT often gives a metal weak moments that the real one lacks, so this one's may not be real."]}, "run_times": {"this_property": ["r²SCAN single point with electric field gradients, 2 runs (28 atoms, spin-polarised): 88 s (150 k-points) and 94 s (80 k-points) on 16 vCPUs (AMD EPYC).", "r²SCAN single point (28 atoms, 150 k-points, spin-polarised): 2.7 min on 16 vCPUs (AMD EPYC).", "Together these used 92 vCPU-minutes."]}}